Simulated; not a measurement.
{"formula": "C30H36S4", "space_group": "P-1", "property": "refractive index and optical absorption", "method": {"name": "r²SCAN+rVV10 by independent particles, moved to HSE06's gap, without excitons, local fields, phonons or spin–orbit coupling", "program": "dft", "known_error": "In our tests on three crystals of molecules or rare-gas atoms the refractive index was 6 to 9% too high, partly because their relaxed cells are denser than the measured ones."}, "notes": ["Local fields, which are strong in a molecule or a molecular ion, would lower the index most along its bonds, and can halve the birefringence.", "The onsets rest on HSE06's gap, which is too narrow in such crystals, and leave out excitons, which lower a real edge and so take back much of that error, or reverse it. In our two tests, that gap lay 0.3 and 0.4 eV above the measured edge of absorption.", "Coordinates of k are in the reciprocal axes of the conventional cell."], "caution": "The crystal's structure or ground state is in some doubt; see the notes after the results.", "structure": {"cell": {"a": 8.942, "b": 8.96, "c": 9.298, "alpha": 81.76, "beta": 72.51, "gamma": 64.97}, "sites": [["C", "2i", 0.0045, 0.0223, 0.261], ["C", "2i", 0.0186, 0.1258, 0.7663], ["C", "2i", 0.0331, 0.7083, 0.7151], ["C", "2i", 0.0937, 0.8135, 0.7561], ["C", "2i", 0.1133, 0.21, 0.334], ["C", "2i", 0.1594, 0.0859, 0.8434], ["C", "2i", 0.176, 0.4549, 0.3421], ["C", "2i", 0.1906, 0.2365, 0.8587], ["C", "2i", 0.2116, 0.2842, 0.3726], ["C", "2i", 0.2857, 0.5038, 0.3767], ["C", "2i", 0.3389, 0.1916, 0.9274], ["C", "2i", 0.3522, 0.2056, 0.4335], ["C", "2i", 0.3849, 0.3343, 0.938], ["C", "2i", 0.4234, 0.0384, 0.4835], ["C", "2i", 0.4678, 0.7213, 0.9894], ["H", "2i", 0.0476, 0.1889, 0.6579], ["H", "2i", 0.0951, 0.5754, 0.7219], ["H", "2i", 0.1027, 0.7858, 0.1658], ["H", "2i", 0.074, 0.3289, 0.9281], ["H", "2i", 0.0733, 0.537, 0.294], ["H", "2i", 0.1267, 0.0311, 0.9551], ["H", "2i", 0.2063, 0.7695, 0.7977], ["H", "2i", 0.2191, 0.2931, 0.7467], ["H", "2i", 0.2789, -0.0067, 0.7789], ["H", "2i", 0.2864, 0.6252, 0.3649], ["H", "2i", 0.2722, 0.4337, 1.0034], ["H", "2i", 0.3089, 0.1377, 0.0403], ["H", "2i", 0.3442, 0.9697, 0.4994], ["H", "2i", 0.3584, 0.8258, 0.0497], ["H", "2i", 0.4192, 0.3862, 0.8246], ["H", "2i", 0.4523, 0.0942, 0.8604], ["H", "2i", 0.4251, 0.624, 0.9885], ["H", "2i", 0.4945, 0.2376, 0.1271], ["S", "2i", 0.173, 0.999, 0.328], ["S", "2i", 0.4362, 0.3444, 0.4483]], "relaxed_in": "r²SCAN+rVV10", "starting_structure": "a measured one from the Crystallography Open Database"}, "values": {"refractive_index_at_long_wavelengths": 1.97, "electronic_permittivity": 3.86, "refractive_index_at_589_nm": 2.52, "refractive_index_at_589_nm_by_polarisation": {"at 38° from c": 1.63, "at 8° from b": 2.13, "at 39° from a": 3.45}, "birefringence_at_long_wavelengths": 0.648, "birefringence_at_589_nm": 1.821, "abbe_number": null, "onset_of_direct_absorption_at_1_per_μm_eV": 2.22, "onset_above_band_gap_eV": 0.03, "onset_of_direct_absorption_at_10_per_μm_eV": 2.23, "direct_absorption_at_589_nm_per_μm": 0, "efficiency_of_an_ideal_solar_cell_0.5_μm_thick_by_direct_absorption_percent": 13.7}, "ground_state": {"method": "r²SCAN+rVV10", "program": "dft", "energy_above_hull_meV_per_atom": 114, "magnetic_order": "none"}, "notes_on_the_results": {"notes": ["Every transition is moved up by 0.52 eV, which makes the least direct gap 2.22 eV, as in HSE06. The band gap in HSE06 is 2.19 eV, and without phonons nothing is absorbed between the two.", "The transition across r²SCAN+rVV10's least direct gap, at the zone-boundary point k = (0.5, 0.5, 0.5), is allowed: its Kane energy 2|p|²/m is 1.28 eV, as a mean over polarisations.", "Some polarisation reaches 1 per μm at 2.22 eV, and each has done so by 3.28 eV. But they don't all reach it at once until 4.23 eV.", "Up to 9 eV, the mean ε₂, smoothed by 0.1 eV, has 5 peaks, of which the lowest in energy and the most prominent are 5.9 at 2.4 eV, 2.5 at 3.3 eV, 2.7 at 4.2 eV and 1.7 at 5.8 eV.", "The mean index doesn't rise from 656 nm to 486, where it is 2.25 and 1.24, so it has no Abbe number.", "Sunlight (AM1.5G) offers 10.9 mA/cm² above the band gap of 2.19 eV, of which a film 500 nm thick on a mirror, with no reflection at its front, absorbs 7.9. With only the radiative loss of a perfect absorber with that gap, a film's efficiency would be 13.7%.", "The remaining notes are on the crystal's structure and ground state.", "Its volume ends 6% smaller than in the measured structure from which it began. The calculation leaves out thermal and zero-point expansion.", "In our tests on crystals of molecules, so narrow a gap in r²SCAN+rVV10 was typically 25 to 40% narrower than HSE06's, which may itself be too narrow."]}, "run_times": {"this_property": ["HSE06 single point with band energies (70 atoms, 18 k-points, bands at 8 k-points): 41 s on 32 vCPUs (Intel Xeon).", "r²SCAN+rVV10 single point with independent-particle optics (70 atoms, 36 k-points, 251 bands, k·p interpolation between the k-points): 47 s on 16 vCPUs (AMD EPYC).", "r²SCAN+rVV10 single point with independent-particle optics (70 atoms, 36 k-points, 1 k-point for the optics, 89 empty bands): 53 s on 16 vCPUs (Intel Xeon).", "Together these used 49 vCPU-minutes."]}}